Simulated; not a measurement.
{"formula": "Ba2NiSn6", "space_group": "P-3m1", "property": "Mössbauer parameters", "of": {"nucleus": "119Sn"}, "method": {"name": "r²SCAN", "program": "dft", "known_error": "In our tests its isomer shifts missed 27 measured ones by 0.12 mm/s on average, and its splittings were typically a quarter off, and too large for tin(II)."}, "notes": ["The parameters are for atoms at rest. Velocities are for the γ ray of 23.87 keV. The splitting has the sign of eQVzz, for the excited level's tabulated quadrupole moment Q of −132 mb (Stone, IAEA, INDC(NDS)-0833, 2021).", "The isomer shift is against CaSnO₃ or SnO₂, from the density at the nucleus by a straight line that is fitted to the measured shifts of 27 sites. How well it ranks similar crystals hasn't been tested.", "Spin–orbit coupling is left out, which can move the gradients at and beside Sn. In our tests it moved some heavy elements' by next to nothing, and Bi's in Bi₂Se₃ by over half.", "The remaining notes are on the crystal's structure and ground state.", "r²SCAN puts grey tin, the reference for Sn, about 0.1 eV per atom too far below white tin, the metal (against the real difference in Mehl et al., arXiv:2010.07168). So a metal's formation energy can be about 0.1 eV too high for each Sn atom, as our fit to measured intermetallics also finds, with a wide scatter. That changes its energy above the hull only where elemental Sn is a competing phase."], "structure": {"cell": {"a": 7.184, "c": 5.889}, "sites": [["Ba", "2d", "1/3", "2/3", 0.193], ["Ni", "1a", 0, 0, 0], ["Sn", "6i", 0.1524, 0.8476, 0.7014]], "relaxed_in": "r²SCAN", "starting_structure": "a calculated one from the Alexandria database"}, "values": {"sites": {"Sn": {"isomer_shift_mm_per_s": 2.35, "quadrupole_splitting_mm_per_s": 0.74, "Vzz_1e21_V_per_m2": -8.86, "asymmetry": 0.22, "Vzz_axis": "at 25° to its shortest bond (to Ni)"}}}, "ground_state": {"method": "r²SCAN", "program": "dft", "energy_above_hull_meV_per_atom": 40, "magnetic_order": "none"}, "notes_on_the_results": {"notes": ["By Löwdin's projections, Sn's valence shell holds 1.51 s and 2.59 p electrons, of which the p orbital along the axis of Vzz holds 0.92 electrons, and the two across it 0.83 each on average. These counts move charge from anions to cations, so they compare only between sites with like neighbours, and to about 0.03 electron. In our tests an imbalance of under 0.2 electron followed the gradient poorly. In a few test crystals an s electron was worth about +3.6 mm/s of shift, and a p electron −0.4."]}, "run_times": {"this_property": ["r²SCAN single point with electric field gradients, 2 runs (9 atoms): 14 s (825 k-points) and 20 s (1,944 k-points) on 16 vCPUs (AMD EPYC).", "r²SCAN single point (9 atoms, 432 k-points): 30 s on 4 vCPUs (AMD EPYC).", "Together these used 11 vCPU-minutes."]}}